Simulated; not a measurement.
{"formula": "BaGa4Al3", "space_group": "P4/mmm", "property": "electric field gradients and quadrupole couplings", "method": {"name": "r²SCAN", "program": "dft", "known_error": "In our tests on 74 crystals, 83 quadrupole couplings of various elements lay typically 10% from the measured ones, and within 25% four times in five, though small ones can be far off."}, "notes": ["The gradients are for atoms at rest. Vzz is the tensor's principal value of largest size. A coupling is the size of eQVzz/h, for the isotope's tabulated quadrupole moment Q (Stone, IAEA, INDC(NDS)-0833, 2021). A site's number counts its element's sites in the structure's order."], "caution": "Some of these results are doubtful; see the notes after them.", "structure": {"cell": {"a": 4.712, "c": 7.77}, "sites": [["Ba", "1a", 0, 0, 0], ["Ga", "4i", 0, 0.5, 0.3315], ["Al", "1b", 0, 0, 0.5], ["Al", "2h", 0.5, 0.5, 0.1719]], "relaxed_in": "r²SCAN", "starting_structure": "a calculated one from the Alexandria database"}, "values": {"sites": {"Ba": {"Vzz_1e21_V_per_m2": -1.06, "asymmetry": 0.0, "isotope": "137Ba", "quadrupole_coupling_size_MHz": 6.05, "highest_NQR_line_MHz": 3.03}, "Ga": {"Vzz_1e21_V_per_m2": -4.91, "asymmetry": 0.01, "isotope": "69Ga", "quadrupole_coupling_size_MHz": 20.3, "highest_NQR_line_MHz": 10.1}, "Al1": {"Vzz_1e21_V_per_m2": -0.35, "asymmetry": 0.0, "Vzz_axis": "along c", "isotope": "27Al", "quadrupole_coupling_size_MHz": 1.26, "highest_NQR_line_MHz": 0.377}, "Al2": {"Vzz_1e21_V_per_m2": -0.88, "asymmetry": 0.0, "Vzz_axis": "along c (towards a neighbouring Al)", "isotope": "27Al", "quadrupole_coupling_size_MHz": 3.12, "highest_NQR_line_MHz": 0.937}}}, "ground_state": {"method": "r²SCAN", "program": "dft", "energy_above_hull_meV_per_atom": 68, "magnetic_order": "none"}, "notes_on_the_results": {"notes": ["By Löwdin's projections, Al1's p orbital along the axis of Vzz holds 0.69 electrons, and the two across it 0.66 each on average; Al2's p orbital along the axis of Vzz holds 0.73 electrons, and the two across it 0.69 each on average. These counts move charge from anions to cations, so they compare only between sites with like neighbours, and to about 0.03 electron. In our tests an imbalance of under 0.2 electron followed the gradient poorly.", "At Ba and Ga, a coarser mesh of k-points may change the gradient by up to a quarter, or by 0.04 × 10²¹ V/m² where it is small."]}, "run_times": {"this_property": ["r²SCAN single point with electric field gradients (8 atoms, 2,268 k-points): 9 s on 16 vCPUs (AMD EPYC).", "r²SCAN single point with electric field gradients (8 atoms, 1,152 k-points): 24 s on 4 vCPUs (AMD EPYC).", "r²SCAN single point (8 atoms, 512 k-points): 17 s on 4 vCPUs (AMD EPYC).", "Together these used 5.1 vCPU-minutes."]}}